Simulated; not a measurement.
{"formula": "BiInSe3", "space_group": "R3m", "property": "refractive index and optical absorption", "method": {"name": "r²SCAN with spin–orbit coupling, by independent particles, with the shift that would give HSE06's gap without the coupling, and without excitons, local fields or phonons", "program": "dft", "known_error": "In our tests it missed 15 measured gaps of compounds of Tl, Pb or Bi by 0.4 eV on average, mostly too low, and eight refractive indices were 4% too high."}, "notes": ["Each transition is smeared by 0.1 eV, which limits how well an onset is placed.", "The remaining notes are on the crystal's structure and ground state.", "The ground state's two gaps alone don't show whether spin–orbit coupling has inverted the bands.", "Without spin–orbit coupling, the gap in r²SCAN+rVV10 of a compound of Pb, Bi or Po can be far wider than the real one, as it is in PbTe and Bi₂Te₃.", "With spin–orbit coupling a gap in r²SCAN+rVV10 is usually too narrow, unless the bands are inverted, so it needn't be nearer the real one than the gap without."], "caution": "Some of these results are doubtful; see the notes after them.", "values": {"refractive_index_at_long_wavelengths": 3.81, "electronic_permittivity": 14.5, "refractive_index_at_589_nm": 5.2, "refractive_index_at_589_nm_by_polarisation": {"across c": 5.24, "along c": 5.14}, "birefringence_at_long_wavelengths": 0.09, "birefringence_at_589_nm": 0.101, "abbe_number": null, "onset_of_direct_absorption_at_1_per_μm_eV": 0.77, "onset_above_band_gap_eV": 0.07, "onset_of_direct_absorption_at_10_per_μm_eV": 1.82, "direct_absorption_at_589_nm_per_μm": 32, "efficiency_of_an_ideal_solar_cell_0.5_μm_thick_by_direct_absorption_percent": 20.8}, "structure": {"cell": {"a": 4.046, "c": 28.747}, "sites": [["Bi", "3a", 0, 0, 0], ["In", "3a", 0, 0, 0.2021], ["Se", "3a", 0, 0, 0.3886], ["Se", "3a", 0, 0, 0.5968], ["Se", "3a", 0, 0, 0.8233]], "relaxed_in": "r²SCAN+rVV10", "starting_structure": "a calculated one from the Materials Project"}, "ground_state": {"method": "r²SCAN+rVV10", "program": "dft", "energy_above_hull_meV_per_atom": 4, "magnetic_order": "none"}, "notes_on_the_results": {"notes": ["Every transition is moved up by 0.16 eV, which without the coupling would make the least direct gap 1.27 eV, as in HSE06. The coupling narrows r²SCAN's least direct gap by 0.51 eV, to 0.59 eV, which the shift makes 0.76 eV. It narrows r²SCAN's band gap by 0.52 eV, and the same change turns the 1.22 eV in HSE06 into 0.70 eV.", "The polarisations' onsets lie close together: their spread, from where one reaches 1 per μm to where all do, is 0.01 eV.", "Up to 8 eV, the mean ε₂, smoothed, has peaks of 21 at 2.3 eV and 17 at 4.0 eV.", "Light of 589 nm lies above the direct gap, so the index there is the real part of a complex one, which we haven't tested and which can change fast with the wavelength. The mean index doesn't rise from 656 nm to 486, where it is 4.85 and 3.53, so it has no Abbe number.", "Sunlight (AM1.5G) offers 60.7 mA/cm² above the band gap of 0.70 eV, of which a film 500 nm thick on a mirror, with no reflection at its front, absorbs 53.9. With only the radiative loss of a perfect absorber with that gap, a film's efficiency would be 20.8%.", "Without the coupling, by the same functional and shift, absorption would reach 1 per μm at 1.48 eV, which is 0.26 eV above its band gap of 1.22 eV; the spread between polarisations would be 0.36 eV; at 589 nm the absorption would be 7.4 per μm and the index 4.90; a film's efficiency would be 26.0%.", "Local fields would lower the index and the absorption most for light polarised perpendicular to its layers. In our tests on four layered semiconductors, that index less the one within the layers was 0.2 to 0.6 too high, so a large birefringence may be half the real one, and a small one many times too small or of the wrong sign. The coupling could be strong enough here to have inverted the bands, which this crystal's symmetry wouldn't show. If it has, this isn't an ordinary insulator's spectrum."]}, "run_times": {"this_property": ["r²SCAN single point, 2 runs (5 atoms): 7 s (100 k-points) and 9 s (392 k-points) on 4 vCPUs (AMD EPYC).", "r²SCAN single point with band energies, 2 runs (5 atoms, 100 k-points): 11 s (bands at 33 k-points) and 15 s (bands at 59 k-points) on 4 vCPUs (AMD EPYC).", "HSE06 single point with band energies (5 atoms, 121 k-points, bands at 7 k-points): 64 s on 16 vCPUs (AMD EPYC).", "r²SCAN+SOC single point with band energies (5 atoms, 100 k-points, with a search for the band edges): 35 s on 16 vCPUs (AMD EPYC).", "r²SCAN+SOC ground state and band symmetries (5 atoms, 6×6×6 k-mesh): 11 s on 16 vCPUs (AMD EPYC).", "r²SCAN+SOC single point with independent-particle optics (5 atoms, 675 k-points, 5,400-point k-mesh for the optics, 50 empty bands): 15 min on 16 vCPUs (AMD EPYC).", "r²SCAN single point with independent-particle optics (5 atoms, 675 k-points, 5,400-point k-mesh for the optics, 25 empty bands): 43 s on 16 vCPUs (AMD EPYC).", "r²SCAN single point with independent-particle optics (5 atoms, 121 k-points, 25 empty bands): 1.7 min on 4 vCPUs (AMD EPYC).", "Together these used 4.8 vCPU-hours."]}}